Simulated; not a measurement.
{"formula": "BiSbTeSe2", "space_group": "R3m", "property": "relaxed structure and ground state", "method": {"name": "PBEsol", "program": "dft", "in_general": "The crystal is relaxed with density functional theory in a plane-wave PAW code, using PBEsol, a GGA functional, with spin. DFT starts from a learned potential's guess (PET-MAD or PET-OMat) where that lies near the starting structure, and from the starting structure too where the guess goes far. A few collinear magnetic orders are tried wherever a moment survives, and the relaxation keeps the starting symmetry unless such an order lowers it. All this is at 0 K, for perfectly ordered crystals, without zero-point energy, spin–orbit coupling, a Hubbard U or long-range dispersion forces.", "caveats": ["Spin–orbit coupling, which is left out, may narrow or close this gap. In our tests on 266 insulators with bismuth, pooled over methods from PBE and r²SCAN to hybrids and G₀W₀, it took 0.45 eV off the gap in the median, and up to 1.7.", "The real crystal has Bi and Sb mixed on one site, and Te and Se on another. This is an ordered model of it, with one element in each plane."]}, "structure": {"cell": {"a": 4.157, "c": 29.015}, "sites": [["Bi", "3a", 0, 0, 0], ["Sb", "3a", 0, 0, 0.2064], ["Te", "3a", 0, 0, 0.8131], ["Se", "3a", 0, 0, 0.3874], ["Se", "3a", 0, 0, 0.6024]], "relaxed_in": "PBEsol", "starting_structure": "a calculated one, made by putting other elements into a structure from the Materials Project or the Crystallography Open Database and relaxing it with the learned potential PET-OMat", "before_relaxation": {"space_group": "R3m", "cell": {"a": 4.245, "c": 30.611}, "sites": [["Bi", "3a", 0, 0, 0], ["Sb", "3a", 0, 0, 0.2125], ["Te", "3a", 0, 0, 0.8232], ["Se", "3a", 0, 0, 0.3838], ["Se", "3a", 0, 0, 0.6046]]}}, "values": {"volume_Å3_per_atom": 28.95, "density_g_per_cm3": 7.07, "formation_energy_eV_per_atom": -0.283, "band_gap_eV": 0.37, "least_direct_gap_eV": 0.37, "magnetic_order": "none"}, "notes_on_the_results": {"notes": ["Relaxed BiSbTeSe₂: space group R3m, 5 atoms in the primitive cell, 28.95 Å³ per atom, 7.07 g/cm³", "Neighbours: Bi has 6 Se (3 at 2.87 and 3 at 3.04 Å) [BiSe₆ octahedron, angles 86 to 93°]. Sb has 3 Te at 2.96 Å and 3 Se at 3.01 Å [SbTe₃Se₃ octahedron]. Te has 3 Sb at 2.96 Å. Se1 has 3 Bi at 2.87 Å. Se2 has 3 Sb at 3.01 Å and 3 Bi at 3.04 Å.", "The strongest bonds, judged by their lengths, form layers, and the shortest contact between those is Te–Se at 3.60 Å.", "Formation energy: −0.283 eV per atom, from rhombohedral Bi (space group R-3m), rhombohedral Sb (space group R-3m), trigonal Te (space group P3_121) and trigonal Se (space group P3_121).", "Magnetism: no moments survive from a start with parallel spins.", "Band gap (PBEsol): 0.37 eV, direct, at a point near k = (0.02, 0.01, 0). Spin–orbit coupling, which is left out, may narrow or close this gap. In our tests on 266 insulators with bismuth, pooled over methods from PBE and r²SCAN to hybrids and G₀W₀, it took 0.45 eV off the gap in the median, and up to 1.7. Here k is in the reciprocal axes of the conventional cell."]}, "run_times": {"this_calculation": ["PBEsol single point (5 atoms, 100 k-points, spin-polarised): 10 s on 4 vCPUs (AMD EPYC).", "PBEsol relaxation, 2 runs (5 atoms, 6 steps): 13 s (121 k-points) and 22 s (338 k-points) on 4 vCPUs (AMD EPYC).", "PBEsol single point with band energies, 4 runs (5 atoms, 200 k-points): from 8 s (bands at 13 k-points) to 12 s (bands at 104 k-points) on 4 vCPUs (AMD EPYC), summing to 39 s.", "Together these used 5.6 vCPU-minutes."]}}